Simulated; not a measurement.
{"material": "amorphous Al₄₈Ba₂₄Si₁₇Ca₁₁ oxide", "family": "silicate glasses and oxynitrides", "design": {"base": "Al", "second": "Si", "second_percent": 17, "third": "Ba", "third_percent": 24, "fourth": "Ca", "fourth_percent": 11, "nitrogen": 0}, "nominal_atomic_percent": {"Al": 19.92, "Ba": 9.96, "Ca": 4.56, "O": 58.51, "Si": 7.05}, "method": "One cell of this glass, which learned potentials quenched from the melt and DFT then relaxed. One cell's values scatter about the glass's. Springs kept the hot anions from pairing. So fast a quench leaves more disorder than a real glass has, and the composition may really crystallise or unmix. VASP then calculated the cells in r²SCAN+rVV10 at one k-point, without spin. A cell counts as relaxed if no force is over 0.15 eV/Å. A learned potential proposes how the ions follow a strain or a field, and directions in which it slides are pinned. That can leave one cell's modulus a fifth too high. The moduli are Voigt's averages, an upper bound. Neighbours are counted within 1.32 times the cation's usual distance to its three nearest anions, and their means are over the cations. The mean bond length averages each kind of bond's median. The formation energy is from the elements' crystals and molecules, whose runs had their own cutoff and k-meshes, with no correction. The electrons' responses are plain r²SCAN's. The spectrum is of independent electrons on a finer mesh, with the empty bands raised by HSE06's shift. Tauc's line is fitted where α is 30,000 to 200,000 per cm, and no gap is given where it ends well below the cells' lowest transitions. The index is at 633 nm, from ε∞ in a finite field, with that spectrum's dispersion.", "check_against_measurements": {"summary": "Against measurements on dense films and bulk glasses of oxides and oxynitrides, this method's mean error, and its root-mean-square error in a change, were: density 1% low and 5% (45 cases); Young's modulus 18% low and 21% (29 cases); index 1% high and 3% (34 cases); dielectric constant κ 3% low and 37% (76 cases); Tauc gap 13% low and 23% (31 cases, and 1 with no value). Over amorphous materials of all sorts, they were 1% high and 2% for 50 bond lengths, and 1% high and 13% for 53 coordination numbers. No formation energy or thermal conductivity was compared.", "properties": {"density": {"bar": "met", "least_change_taken_as_resolved": "12%"}, "Young's modulus": {"bar": "missed, with an error in a change of 21% (23% among films), against a bar of 11% and 64% for predicting no change", "least_change_taken_as_resolved": "26%"}, "refractive index": {"bar": "missed, with an error in a change of 4.1% among films, against a bar of 3.5% and 19% for predicting no change", "least_change_taken_as_resolved": "7%"}, "dielectric constant κ": {"bar": "missed, with an error in a change of 37% (45% among films), against a bar of 15% and 90% for predicting no change", "least_change_taken_as_resolved": "57%"}, "Tauc gap": {"bar": "missed, with an error in a change of 23%, against a bar of 9% and 39% for predicting no change", "least_change_taken_as_resolved": "26%"}, "mean bond length": {"bar": "missed, with an error in a change of 2.7% among films, against a bar of 2% and 22% for predicting no change", "least_change_taken_as_resolved": "4%"}, "mean coordination number": {"bar": "missed, with an error in a change of 13% (15% among films), against a bar of 10% and 69% for predicting no change", "least_change_taken_as_resolved": "17%"}}}, "atoms_in_the_cell": {"Al": 20, "Ba": 10, "Ca": 4, "O": 58, "Si": 7}, "density_g_per_cm3": 3.745, "youngs_modulus_gpa": 79.559, "mean_coordination": 5.146, "mean_bond_length_angstrom": 2.183, "formation_energy_ev_per_atom": -3.273, "static_dielectric_constant": 10.776, "refractive_index": 1.681, "tauc_gap_ev": 5.865, "bulk_modulus_gpa": 75.148, "shear_modulus_gpa": 30.055, "electronic_dielectric_constant": 2.776, "hse06_gap_between_levels_at_gamma_ev": 5.362, "failures": [], "structure_from_the_learned_potential": {"cubic_cell_side_angstrom": 11.25, "positions_angstrom": {"Al": [[1.815, 1.459, 5.078], [8.886, 5.013, 10.78], [5.2, 1.125, 4.882], [2.574, 2.321, 8.04], [4.395, 3.04, 1.258], [3.61, 10.73, 8.781], [1.496, 3.43, 2.535], [7.273, 0.984, 6.375], [3.498, 8.783, 3.46], [6.098, 8.924, 8.119], [1.987, 3.617, 10.56], [6.528, 4.917, 1.502], [9.088, 4.488, 2.916], [6.288, 6.078, 9.864], [3.662, 0.748, 2.72], [1.044, 10.49, 3.441], [6.168, 10.426, 2.712], [5.297, 11.108, 0.134], [10.568, 3.264, 0.704], [10.114, 0.305, 11.113]], "Ba": [[5.636, 2.942, 9.389], [2.011, 8.763, 6.482], [10.332, 2.508, 8.034], [8.072, 8.418, 11.047], [9.377, 9.311, 6.66], [6.466, 4.709, 5.427], [0.108, 6.979, 1.952], [3.912, 7.913, 11.185], [11.225, 6.479, 8.941], [1.767, 4.829, 5.633]], "Ca": [[7.657, 1.913, 1.879], [2.248, 0.871, 0.141], [7.856, 7.33, 3.891], [10.064, 1.406, 4.188]], "O": [[7.278, 5.363, 3.078], [8.491, 6.668, 6.01], [6.48, 9.158, 3.954], [6.133, 9.869, 1.019], [4.192, 8.889, 5.116], [1.963, 0.223, 2.324], [8.614, 2.964, 3.618], [10.362, 4.71, 6.553], [5.716, 0.897, 3.237], [11.114, 7.157, 5.993], [7.992, 10.967, 2.728], [3.364, 3.927, 7.909], [3.596, 3.15, 10.945], [2.119, 5.248, 9.935], [1.374, 8.447, 10.606], [4.515, 9.549, 7.93], [1.133, 3.041, 0.743], [9.168, 0.514, 9.649], [7.31, 1.376, 8.082], [6.552, 8.522, 6.465], [4.445, 1.082, 1.051], [2.117, 5.136, 2.833], [1.747, 8.887, 3.598], [3.493, 1.077, 4.639], [9.836, 5.764, 4.031], [6.392, 6.266, 0.354], [9.715, 6.532, 11.005], [2.597, 6.466, 7.704], [10.806, 4.204, 2.191], [10.219, 3.909, 10.334], [8.893, 0.608, 5.975], [6.123, 3.251, 0.914], [6.179, 2.241, 5.774], [9.119, 8.449, 2.536], [10.844, 9.093, 8.738], [0.428, 11.006, 10.563], [4.141, 5.439, 4.543], [4.684, 5.598, 9.343], [0.954, 11.196, 5.064], [1.601, 2.254, 6.615], [0.955, 2.61, 4.026], [1.926, 10.243, 8.623], [9.885, 1.673, 0.905], [3.736, 7.259, 2.583], [9.532, 10.203, 0.744], [6.288, 7.704, 9.295], [4.632, 4.86, 1.942], [7.418, 10.043, 8.623], [3.81, 1.149, 8.338], [4.255, 10.192, 2.768], [6.604, 0.609, 10.45], [3.172, 2.619, 2.482], [7.598, 4.967, 9.54], [10.56, 10.581, 3.139], [1.433, 2.463, 9.365], [5.952, 10.982, 5.785], [3.94, 10.49, 10.488], [8.456, 4.351, 1.129]], "Si": [[5.718, 9.363, 5.376], [3.695, 5.655, 3.017], [3.217, 5.369, 8.685], [7.629, 0.283, 9.236], [9.952, 6.031, 5.682], [9.268, 10.041, 2.335], [0.803, 9.651, 9.68]]}}, "structure_relaxed_by_dft": {"cubic_cell_side_angstrom": 11.235, "positions_angstrom": {"Al": [[1.806, 1.449, 5.073], [8.869, 4.993, 10.756], [5.192, 1.145, 4.884], [2.561, 2.306, 8.028], [4.39, 3.034, 1.248], [3.605, 10.704, 8.768], [1.485, 3.428, 2.528], [7.28, 1.0, 6.357], [3.504, 8.775, 3.445], [6.096, 8.91, 8.103], [1.968, 3.608, 10.543], [6.519, 4.908, 1.501], [9.074, 4.483, 2.922], [6.275, 6.068, 9.853], [3.665, 0.759, 2.714], [1.05, 10.467, 3.43], [6.166, 10.424, 2.716], [5.295, 11.102, 0.128], [10.541, 3.267, 0.717], [10.107, 0.309, 11.112]], "Ba": [[5.62, 2.933, 9.365], [2.0, 8.748, 6.467], [10.312, 2.478, 8.006], [8.06, 8.405, 11.041], [9.376, 9.313, 6.618], [6.44, 4.73, 5.447], [0.11, 6.973, 1.92], [3.894, 7.898, 11.165], [11.2, 6.475, 8.912], [1.749, 4.815, 5.624]], "Ca": [[7.639, 1.911, 1.889], [2.252, 0.879, 0.142], [7.841, 7.316, 3.89], [10.049, 1.407, 4.166]], "O": [[7.276, 5.347, 3.072], [8.474, 6.655, 6.012], [6.476, 9.146, 3.945], [6.154, 9.885, 1.02], [4.189, 8.872, 5.104], [1.967, 0.217, 2.316], [8.599, 2.955, 3.622], [10.356, 4.703, 6.554], [5.704, 0.913, 3.236], [11.098, 7.155, 5.986], [7.991, 10.963, 2.759], [3.345, 3.913, 7.905], [3.582, 3.151, 10.924], [2.102, 5.243, 9.924], [1.347, 8.412, 10.607], [4.509, 9.528, 7.909], [1.122, 3.041, 0.746], [9.162, 0.514, 9.65], [7.332, 1.393, 8.063], [6.556, 8.513, 6.452], [4.444, 1.089, 1.043], [2.116, 5.133, 2.811], [1.751, 8.863, 3.571], [3.486, 1.091, 4.632], [9.823, 5.758, 4.031], [6.384, 6.259, 0.356], [9.697, 6.515, 10.986], [2.581, 6.454, 7.683], [10.796, 4.199, 2.205], [10.209, 3.896, 10.32], [8.907, 0.622, 5.97], [6.122, 3.246, 0.906], [6.177, 2.257, 5.777], [9.1, 8.434, 2.538], [10.806, 9.09, 8.732], [0.436, 10.983, 10.573], [4.128, 5.431, 4.54], [4.669, 5.599, 9.328], [0.968, 11.158, 5.059], [1.585, 2.243, 6.605], [0.952, 2.595, 4.015], [1.926, 10.206, 8.628], [9.876, 1.669, 0.93], [3.749, 7.251, 2.574], [9.511, 10.194, 0.751], [6.291, 7.691, 9.28], [4.636, 4.847, 1.94], [7.409, 10.034, 8.602], [3.8, 1.138, 8.323], [4.259, 10.188, 2.763], [6.585, 0.621, 10.414], [3.168, 2.618, 2.473], [7.569, 4.936, 9.53], [10.554, 10.56, 3.143], [1.424, 2.444, 9.354], [5.957, 10.977, 5.772], [3.939, 10.471, 10.475], [8.46, 4.333, 1.128]], "Si": [[5.714, 9.357, 5.37], [3.692, 5.649, 3.006], [3.202, 5.362, 8.674], [7.629, 0.288, 9.216], [9.937, 6.023, 5.68], [9.256, 10.028, 2.343], [0.788, 9.629, 9.679]]}}, "run_times": ["melt and quench on the learned potential PET-MAD-S 1.6 (with VASP's single points, to correct its pressure), 6 runs (99 to 101 atoms): 3,459 to 3,649 s each on 4 vCPUs (Intel Xeon).", "r²SCAN+rVV10 relaxation in VASP, 6 runs (99 to 101 atoms): 248 to 755 s each on 16 vCPUs (AMD EPYC, Intel Xeon).", "r²SCAN response to a field in VASP, 4 runs (99 to 101 atoms): 1,194 to 1,779 s each on 16 vCPUs (AMD EPYC, Intel Xeon).", "r²SCAN+rVV10 force constants in VASP, 4 runs (99 to 101 atoms): 480 to 878 s each on 16 vCPUs (AMD EPYC, Intel Xeon).", "r²SCAN+rVV10 elastic constants in VASP, 6 runs (99 to 101 atoms): 699 to 1,155 s each on 16 vCPUs (AMD EPYC, Intel Xeon).", "HSE06 levels in VASP, 4 runs (99 to 101 atoms): 233 to 326 s each on 16 vCPUs (AMD EPYC, Intel Xeon).", "r²SCAN optical spectrum in VASP, 4 runs (99 to 101 atoms): 517 to 792 s each on 16 vCPUs (AMD EPYC, Intel Xeon)."]}